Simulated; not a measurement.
{"formula": "CsTi3Bi5", "space_group": "P6/mmm", "property": "the thermal expansion, the Grüneisen parameter, and the volume and bulk modulus when warm", "method": {"name": "quasi-harmonic phonons, starting from the crystal as relaxed in r²SCAN+rVV10", "program": "The DFT code; the learned potential PET-OMAD; the learned potential PET-MAD; the learned potential PET-OMat", "settings": {"functional": "PBEsol", "axes": false}, "run_in": "PBEsol", "by_quantity": ["bulk modulus: PBEsol, Reuss's bound at 300 K, on the crystal relaxed again in that", "Grüneisen parameter: PBEsol, quasi-harmonic to first order, at 300 K, on the crystal relaxed again in that", "heat capacity: PBEsol, quasi-harmonic to first order, at constant pressure, with the electrons' part, if any, at 300 K, on the crystal relaxed again in that", "linear thermal expansion: PBEsol, quasi-harmonic to first order, at 300 K, on the crystal relaxed again in that; a mean over directions"], "in_general": "Phonons at a few wavevectors are calculated with the crystal pulled and pushed, after relaxing it in the chosen functional. Grüneisen's relation gives the expansion, at the volume of 0 K. Further anharmonicity and magnetic disorder are left out. For 50 simple crystals at 300 K, PBEsol and r²SCAN were typically 5–10% off measurement, and one time in ten a quarter off (Adachi, 2009; Corruccini and Gniewek, 1961; others). The DFT code gives the forces and stresses. Our own scripts take the compliance and the phonons by finite differences, and sum over the modes. Learned potentials, on structures that they relaxed, usually guide the choice of wavevectors and swelling.", "caveats": ["Learned potentials only chose its wavevectors and screened its stability.", "Here the full approximation takes each frequency as a straight line in the strain. In our test on seven cubic crystals, a fifth to a third of its rise over the first-order value came from that simplification.", "This first-order formula was chosen here over the full quasi-harmonic one because it matched measured expansions better, and this crystal may have been among those compared."]}, "caution": "Some of these results are doubtful; see the notes after them.", "values": {"mean_linear_thermal_expansion_at_300_K_by_PBEsol_in_10⁻⁶/K": 22.1, "mean_linear_thermal_expansion_from_300_to_1000_K_by_PBEsol_in_10⁻⁶/K": null, "mean_Grüneisen_parameter_at_300_K_by_PBEsol": 0.85, "thermal_pressure_coefficient_at_300_K_by_PBEsol_in_MPa/K": 1.14, "Reuss_bulk_modulus_at_300_K_by_PBEsol_in_GPa": "14.3 (and 17.7 at 0 K without vibrations)", "heat_capacity_at_constant_pressure_at_300_K_by_PBEsol_in_J/(K·mol_of_atoms)": 24.8, "volume_at_300_K_with_vibrations_by_PBEsol_in_Å³_per_atom": "30.46 (and 29.84 without them)", "mean_linear_thermal_expansion_at_300_K_in_the_full_quasi-harmonic_approximation_by_PBEsol_in_10⁻⁶/K": 30.1, "share_of_the_positive_part_of_the_expansion_at_300_K_that_modes_with_a_negative_Grüneisen_parameter_cancel_by_PBEsol_in_%": 0}, "structure": {"cell": {"a": 5.782, "c": 9.396}, "sites": [["Cs", "1a", 0, 0, 0], ["Ti", "3g", 0.5, 0, 0.5], ["Bi", "1b", 0, 0, 0.5], ["Bi", "4h", "1/3", "2/3", 0.2419]], "relaxed_in": "r²SCAN+rVV10", "starting_structure": "a calculated one from the Open Quantum Materials Database"}, "notes_on_the_results": {"notes": ["Thermal expansion, quasi-harmonic to first order, in the DFT code with PBEsol, after relaxing the crystal again in that method, to 29.84 Å³ per atom. The phonons are frozen waves at one special wavevector, in a supercell of 18 atoms, with the crystal pulled and pushed by up to 0.8%. The wavevectors were chosen by the learned potential PET-OMAD, which gives 19.2 × 10⁻⁶/K for the mean coefficient, on a structure that the potential relaxed and DFT didn't. In our tests such a set typically missed a denser one's mean coefficient by 1%, and one time in ten by 4%.", "At 300 K the mean linear coefficient is 22.1 × 10⁻⁶/K. The mean coefficient is 20.1 at 100 K, 21.8 at 200 K, 22.2 at 400 K, 22.3 at 500 K and 22.2 at 700 K. By 1000 K its mean length has changed by over 1.7%, beyond which this first-order theory isn't trusted. At face value, and if the crystal stays solid, it gives 22.1 at 1000 K, 22.0 at 1300 K and an average of 22.2 from 300 to 1000 K, which isn't counted as a result. The modes and the stiffness are kept as at 0 K, so a real crystal's coefficient usually rises further when hot.", "At 300 K the coefficient is the mean Grüneisen parameter, 0.85, times the heat capacity, 1.34 J/(K cm³), over three times the bulk modulus, 17.1 GPa by Reuss's bound, all at the volume that zero-point motion gives at 0 K. The first two multiply to the thermal pressure coefficient, by which the pressure rises at fixed volume: 1.14 MPa/K. The full quasi-harmonic approximation, which lets the crystal soften as it swells, gives 30.1 × 10⁻⁶/K, which is no surer. Here the full approximation takes each frequency as a straight line in the strain. In our test on seven cubic crystals, a fifth to a third of its rise over the first-order value came from that simplification.", "The lowest third of the modes, at 49 cm⁻¹ on average and with 67% of their kinetic energy on Bi, have a Grüneisen parameter of 1.65, and add 14.7 × 10⁻⁶/K to the mean coefficient. For the middle third (86 cm⁻¹, 95% on Bi) those are 0.58 and 5.1, and for the highest (227 cm⁻¹, 95% on Ti) 0.31 and 2.5. In our test, a finer set of wavevectors typically moved such a parameter by under 0.1, but by up to 0.4, and a frequency by up to 6%. The electrons add −0.1 × 10⁻⁶/K to the mean coefficient. No mode at these wavevectors has a negative Grüneisen parameter.", "Zero-point motion changes the static crystal's volume by +0.36%, and warming to 300 K by a further +1.72%, which makes 30.46 Å³ per atom. That takes the bulk modulus from the static crystal's 17.7 GPa to 14.3. The heat capacity at 300 K is 24.4 J/(K·mol of atoms) at constant volume, and 24.8 at constant pressure. Of each, 0.4 is the electrons'.", "The calculated modes' frequencies follow, in cm⁻¹ at the volume of 0 K, with each one's Grüneisen parameter under an even pressure in brackets. At L: 36 (3.12), 40 (1.89), 41 (4.02), 42 (0.83), 45 (0.52), 47 (2.73), 51 (0.78), 66 (0.47), 70 (0.51), 75 (0.54), 76 (1.11), 76 (0.96), 79 (0.95), 85 (0.58), 88 (0.31), 93 (0.17), 93 (0.29), 113 (0.30), 161 (0.49), 209 (0.39), 223 (0.26), 228 (0.36), 233 (0.28), 235 (0.31), 244 (0.23), 253 (0.27), 254 (0.18).", "In DFT the crystal is stable at the wavevectors that were calculated, near the volume that zero-point motion gives it, and hasn't been tested elsewhere. The electrons are smeared by 0.25 eV, which can hide an instability that comes from states near the Fermi level. The crystal is stable throughout the zone in the learned potential PET-OMAD, on a structure that the potential relaxed and DFT didn't. Left out are defects, melting and other changes of phase, and any anharmonicity beyond the modes' shift with strain."], "on_the_method": {"caveats": ["The wavevectors were chosen by the learned potential PET-OMAD, which gives 19.2 × 10⁻⁶/K for the mean coefficient, on a structure that the potential relaxed and DFT didn't. In our tests such a set typically missed a denser one's mean coefficient by 1%, and one time in ten by 4%.", "For the middle third (86 cm⁻¹, 95% on Bi) those are 0.58 and 5.1, and for the highest (227 cm⁻¹, 95% on Ti) 0.31 and 2.5. In our test, a finer set of wavevectors typically moved such a parameter by under 0.1, but by up to 0.4, and a frequency by up to 6%."]}}, "run_times": {"this_calculation": ["PBEsol single point, 12 runs (9 atoms): from 9 s (48 k-points) to 30 s (486 k-points) on 4 vCPUs, summing to 2.7 min.", "PBEsol single point, 10 runs (18 atoms, 54 k-points): 13 to 39 s each on 16 vCPUs, summing to 3.2 min.", "PBEsol relaxation (9 atoms, 196 k-points, 4 steps): 35 s on 4 vCPUs (Intel Xeon).", "The learned potential PET-OMAD, relaxation, and quasi-harmonic phonons in supercells (9-atom unit cell): 41 s on 4 vCPUs (Intel Xeon).", "The learned potential PET-MAD, relaxation, and quasi-harmonic phonons in supercells (9-atom unit cell): 63 s on 4 vCPUs (Intel Xeon).", "The learned potential PET-OMat, relaxation, and quasi-harmonic phonons in supercells (9-atom unit cell): 41 s on 4 vCPUs (Intel Xeon).", "Together these used 75 vCPU-minutes."]}}